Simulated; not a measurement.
{"formula": "CoIrGe4", "space_group": "P4/mmm", "property": "electric field gradients and quadrupole couplings", "method": {"name": "r²SCAN", "program": "dft", "known_error": "These runs use's own PAW data, which differ from the ground state's."}, "notes": ["The gradients are for atoms at rest. Vzz is the tensor's principal value of largest size. A coupling is the size of eQVzz/h, for the isotope's tabulated quadrupole moment Q (Stone, IAEA, INDC(NDS)-0833, 2021).", "Spin–orbit coupling is left out, which can move the gradients at and beside Ir. In our tests it moved some heavy elements' by next to nothing, and Bi's in Bi₂Se₃ by over half.", "The remaining notes are on the crystal's structure and ground state.", "r²SCAN puts the magnetic metals Cr, Fe and Co too low in energy beside many of their compounds, so one that has been made can seem unstable, most of all where that element is among its competing phases."], "caution": "Some of these results are doubtful; see the notes after them.", "structure": {"cell": {"a": 4.035, "c": 5.871}, "sites": [["Co", "1a", 0, 0, 0], ["Ir", "1d", 0.5, 0.5, 0.5], ["Ge", "4i", 0, 0.5, 0.2322]], "relaxed_in": "r²SCAN", "starting_structure": "a calculated one from the Alexandria database"}, "values": {"sites": {"Co": {"Vzz_1e21_V_per_m2": -1.4, "asymmetry": 0.0, "isotope": "59Co", "quadrupole_coupling_size_MHz": 14.2, "highest_NQR_line_MHz": 3.04}, "Ir": {"Vzz_1e21_V_per_m2": -5.29, "asymmetry": 0.0, "Vzz_axis": "along c", "isotope": "191Ir", "quadrupole_coupling_size_MHz": 104, "highest_NQR_line_MHz": 52.2}, "Ge": {"Vzz_1e21_V_per_m2": 3.93, "asymmetry": 0.44, "isotope": "73Ge", "quadrupole_coupling_size_MHz": 18.6, "highest_NQR_line_MHz": 3.05}}}, "ground_state": {"method": "r²SCAN", "program": "dft", "energy_above_hull_meV_per_atom": 71, "magnetic_order": "none"}, "notes_on_the_results": {"notes": ["By Löwdin's projections in the DFT code, Ir's d orbitals hold 8.15 electrons, and dxy + dx²−y² − (dxz + dyz)/2 − dz² is +0.10, with z along the axis of Vzz. These counts move charge from anions to cations, so they compare only between sites with like neighbours, and to about 0.03 electron. A positive imbalance makes Vzz more positive, but uneven p orbitals, which aren't counted, often outweigh it.", "The gradient at Ir is less sure than the known error says.", "At Co and Ge, a coarser mesh of k-points may change the gradient by up to a quarter, or by 0.04 × 10²¹ V/m² where it is small.", "The remaining notes are on the crystal's structure and ground state.", "The crystal's relaxation began in space group C2/m with 6 atoms in the primitive cell, and ended within 0.03 Å of the higher symmetry of space group P4/mmm."]}, "run_times": {"this_property": ["r²SCAN single point with electric field gradients (6 atoms, 4,050 k-points): 61 s on 4 vCPUs (Intel Xeon).", "r²SCAN single point with electric field gradients on a coarser k-mesh as a check (6 atoms, 1,936 k-points): 28 s on 4 vCPUs (Intel Xeon).", "r²SCAN single point (6 atoms, 864 k-points): 18 s on 4 vCPUs (AMD EPYC).", "Together these used 7.1 vCPU-minutes."]}}